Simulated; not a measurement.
{"formula": "GaAlO3", "space_group": "R32", "property": "elastic stiffness", "method": {"name": "r²SCAN, from the stresses under strains of about 1% with the atoms relaxed, at 0 K", "program": "dft", "known_error": "In our tests of r²SCAN on semiconductors and insulators without moments, the bulk modulus was typically 6% from the measured one (167 crystals), and the shear modulus 4%, mostly too high (57)."}, "notes": ["The constants are the independent ones, in Voigt's notation, with x along a and y in the plane of a and b.", "The first three moduli are a polycrystal's, as Hill's means of Reuss's and Voigt's bounds, and they give the sound speeds and the Debye temperature. The hydrostatic bulk modulus is a single crystal's, in the limit of zero pressure. The minimum conductivity is Cahill's estimate of what vibrations alone would carry in the same solid fully disordered, at high temperature, and isn't the crystal's.", "An elastically stable crystal can still have unstable vibrations.", "The remaining notes are on the crystal's structure and ground state.", "The gap in r²SCAN is typically 20 to 30% too narrow, by our tests."], "values": {"bulk_modulus_GPa": 246, "shear_modulus_GPa": 129, "young_modulus_GPa": 330, "poisson_ratio": 0.28, "elastically_stable": true, "elastic_constants_GPa": {"C11": 451, "C12": 179, "C13": 131, "C33": 433, "C44": 113, "C14": 21.5}, "density_g_per_cm3": 5.3, "hydrostatic_bulk_modulus_GPa": 246, "bulk_modulus_bounds_GPa": [246, 247], "shear_modulus_bounds_GPa": [126, 132], "universal_anisotropy_index": 0.23, "bulk_over_shear_modulus": 1.91, "young_moduli_along_x_y_z_GPa": [357, 357, 379], "linear_compressibilities_along_x_y_z_per_TPa": [1.26, 1.26, 1.54], "longitudinal_sound_speed_km_per_s": 8.88, "transverse_sound_speed_km_per_s": 4.93, "mean_sound_speed_km_per_s": 5.5, "debye_temperature_K": 785, "minimum_lattice_thermal_conductivity_W_per_m_K": 2.4}, "structure": {"cell": {"a": 4.876, "c": 13.212}, "sites": [["Ga", "6c", 0, 0, 0.1043], ["Al", "6c", 0, 0, 0.3971], ["O", "9d", 0.3165, 0, 0], ["O", "9e", 0.7055, 0, 0.5]], "relaxed_in": "r²SCAN", "starting_structure": "an ordered model of a disordered alloy, made by putting other elements into a structure from the Materials Project or the Crystallography Open Database and relaxing it with the learned potential PET-OMat"}, "ground_state": {"method": "r²SCAN", "program": "dft", "energy_above_hull_meV_per_atom": 20, "magnetic_order": "none"}, "run_times": {"this_property": ["r²SCAN relaxation in a fixed cell for the elastic constants, 4 runs (10 atoms, 6×6×6 k-mesh, 4 steps): 8 to 48 s each on 16 vCPUs, summing to 73 s."]}}